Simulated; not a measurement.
{"formula": "ZnSnBi2", "space_group": "I-42d", "property": "surface energy and work function", "of": {"face": "(0 0 1)", "termination": "half a plane of Bi, with ZnSn at 1.63 Å beneath it as cut"}, "method": {"name": "r²SCAN+rVV10 on a slab", "program": "dft", "known_error": "In our r²SCAN tests, work functions were 0.2 eV too low on average and up to 0.7 (37 faces of 16 crystals), and five elements' mean surface energies within 21% of measurement; compounds' are untested."}, "notes": ["The surface stress is rough: in our test on one face of a metal, it went from 0.8 to 1.9 N/m with the mesh and the thickness.", "The cut leaves half of one plane on each side, and a face that ends in a whole plane can have very different values.", "The cut breaks 4.8 Sn–Bi (2.92 Å) and 4.8 Zn–Bi (2.71 Å) bonds per nm², for the two new faces together.", "The slab is bare and stoichiometric. A learned potential (PET-OMat) chose its cut and starting positions, from which r²SCAN+rVV10 relaxed it. A reconstruction may have been missed, and no other thickness was tried.", "The values leave out spin–orbit coupling."], "caution": "Some of these results are doubtful; see the notes after them.", "values": {"surface_energy_J_per_m2": 0.63, "work_function_eV": null, "tensile_surface_stress_averaged_over_directions_N_per_m": 0.6, "outer_atoms_move_out_from_slab_middle_A": {"Bi": 0.12}}, "structure": {"cell": {"a": 6.465, "c": 13.042}, "sites": [["Zn", "4a", 0, 0, 0], ["Sn", "4b", 0, 0, 0.5], ["Bi", "8d", 0.2218, 0.25, 0.125]], "relaxed_in": "r²SCAN+rVV10", "starting_structure": "a calculated one from the Alexandria database", "slab": {"atoms": 32, "thickness_A": 13.0, "surface_cell": {"a": 6.47, "b": 12.93, "gamma": 90.0}}}, "ground_state": {"method": "r²SCAN+rVV10", "program": "dft", "energy_above_hull_meV_per_atom": 76, "magnetic_order": "none"}, "notes_on_the_results": {"notes": ["The crystal has next to no gap, but the slab has one of 0.37 eV, and its Fermi level is taken at the middle of that. So its levels are unreliable, and aren't given as values.", "Another cut of this face gives 0.59 J/m², as the mean of its two sides.", "Another cut of this face gives 0.66 J/m², as the mean of its two sides.", "The remaining notes are on the crystal's structure and ground state.", "The ground state's bands, in r²SCAN+rVV10, touch or overlap only slightly, and that functional can close a real gap.", "Spin–orbit coupling takes the ground state's density of states at the Fermi level from 0.05 to 0.12 per eV per atom."]}, "run_times": {"this_property": ["The learned potential PET-OMat, first guess at the structure, which DFT may not use (8 atoms): 8 s on 4 vCPUs (Intel Xeon).", "The learned potential PET-OMat, screening and relaxations of candidate slabs, 4 runs (at most 112 atoms): from 31 s (1 face) to 4.1 min (13 faces) on 16 vCPUs, summing to 6.7 min.", "r²SCAN+rVV10 relaxation in a fixed cell, 5 runs (cell with vacuum): from 66 s (16 atoms, 36 k-points, 6 steps) to 6.2 min (48 atoms, 18 k-points, 7 steps) on 16 vCPUs, summing to 12 min.", "r²SCAN+rVV10 relaxation in a fixed cell, 2 runs (cell with vacuum): 7 s (32 atoms, 16 k-points, 7 steps) and 8 s (48 atoms, 15 k-points, 6 steps) on one H100 GPU.", "r²SCAN+rVV10 single point, 3 runs: from 48 s (8 atoms, 735 k-points) to 3.6 min (24 atoms, 49 k-points, cell with vacuum) on 4 vCPUs, summing to 7.5 min.", "r²SCAN+rVV10 single point, 11 runs: from 31 s (16 atoms, 360 k-points) to 3.5 min (48 atoms, 35 k-points, cell with vacuum) on 16 vCPUs, summing to 20 min.", "r²SCAN+rVV10 single point with band energies, 2 runs (32 atoms, bands at 14 k-points, cell with vacuum): 1.9 min (45 k-points) and 3.0 min (36 k-points) on 16 vCPUs (Intel Xeon).", "Together these used 12 vCPU-hours and 16 s of an H100.", "These runs were for 7 cuts of its faces together."]}}